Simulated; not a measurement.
{"formula": "SrRuF5", "space_group": "C2/c", "property": "band gap and magnetic moments under pressure", "method": {"name": "r²SCAN, from cells of slightly less and more volume with the shape and atoms relaxed, at 0 K", "program": "dft", "known_error": "In our tests of r²SCAN on nine mostly stiff crystals without moments, the gap's dE/d ln V was on average 1.0 eV from the measured one and its dE/dP 7 meV per GPa, though a soft crystal's error per GPa can be many times that, and those tests say nothing of a magnet's slopes."}, "notes": ["The remaining notes are on the crystal's structure and ground state.", "r²SCAN can choose the wrong magnetic order, or give one to a crystal that really has none."], "caution": "Some of these results are doubtful; see the notes after them.", "values": {"gap_slope_with_pressure_meV_per_GPa": null, "gap_slope_with_log_volume_eV": null, "least_direct_gap_slope_with_log_volume_eV": null, "log_moment_slope_with_log_volume": null, "hydrostatic_bulk_modulus_GPa": null}, "structure": {"cell": {"a": 9.497, "b": 6.801, "c": 7.944, "beta": 114.76}, "sites": [["Sr", "4e", 0, 0.4532, 0.25], ["Ru", "4a", 0, 0, 0], ["F", "4e", 0, 0.0842, 0.25], ["F", "8f", 0.0108, 0.2898, 0.9712], ["F", "8f", 0.2261, 0.0187, 0.6158]], "relaxed_in": "r²SCAN", "starting_structure": "a calculated one from the Alexandria database"}, "ground_state": {"method": "r²SCAN", "program": "dft", "energy_above_hull_meV_per_atom": 51, "band_gap_eV": 0.81, "magnetic_order": "antiferromagnetic"}, "notes_on_the_results": {"notes": ["Under pressure the structure rearranges, with atoms moving by up to 0.34 Å, so the numbers that follow may be far off, and don't count as results. With 2% less and more volume (steps of 0.02 in ln V), and the shape and atoms relaxed, in the same magnetic order, the pressure changes by +0.33 and −1.43 GPa, which is a bulk modulus of 44.0 GPa. Each 1% of volume changes a by 0.31%, b by 0.23% and c by 0.41%, and the angles too. The r²SCAN gap changes by −2 meV when squeezed and by +21 meV when stretched. Those make no single slope. The squeezed side alone gives a dE/d ln V of 0.11 eV and the stretched side 1.06, and neither counts as a result. The least direct gap changes by +16 meV when squeezed and by +19 meV when stretched. Those make no single slope. The squeezed side alone gives a dE/d ln V of −0.80 eV and the stretched side 0.96, and neither counts as a result. The integral of the spin density's size, which is 0.16 μB per atom, changes by +0.42% when squeezed and by +0.09% when stretched, so d ln m/d ln V is −0.08.", "Its elastic constants didn't settle whether the structure is mechanically stable, and these results are for it with its symmetry kept.", "The remaining notes are on the crystal's structure and ground state.", "Without a U, the gap in r²SCAN of a compound with moments on an open d shell can be several times too narrow.", "The ground state leaves out spin–orbit coupling, which is strong on Ru, and can change or remove the moments, and with them the order and any gap."]}, "run_times": {"this_property": ["r²SCAN relaxation in a fixed cell, 9 runs (14 atoms, 189 k-points, spin-polarised): from 39 s (2 steps) to 2.2 min (9 steps) on 16 vCPUs (AMD EPYC), summing to 12 min.", "r²SCAN single point with band energies, 3 runs (14 atoms, 189 k-points, bands at 97 k-points, spin-polarised): 31 to 35 s each on 16 vCPUs (AMD EPYC), summing to 98 s.", "Together these used 3.6 vCPU-hours."]}}